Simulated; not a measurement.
{"step": "MoO(NH2)Cl4* → MoOCl4* + NH2*", "face": "β-Mo₂N(001)", "about": "Part of a network of reactions for the thermal atomic layer deposition of Mo2N on itself. The slab was cut from the crystal at rev-vdW-DF2's lattice (a = 4.244, c = 7.987 Å), and is 10.3 Å thick, with its lowest 67% of atoms held and Mo and N outermost. In rev-vdW-DF2 it had the lowest surface energy of 12 endings with the film's own formula, of 8 low-index faces that aren't polar, each in its smallest cell. In rev-vdW-DF2's tests of this slab with Cl, CO and an adatom, a finer k-mesh than the energies' moved an energy of adsorption by up to 0.03 eV (1.3%), a wider cell (where the site was the same) by 0.01 eV (0.4%), and more held layers by 0.01 eV (0.6%), where the percentages are of those energies' mean size. In rev-vdW-DF2 3.5% of the bulk crystal's phonon modes are imaginary, down to 125i cm⁻¹, so it may distort, though this slab didn't. By that functional's static energies this ending would take up more N wherever the film is stable, so a lone fragment here binds to a face that would probably be partly covered. Vibrations are taken on a rigid slab, so by the reduced mass the stretch of a bond to one of its N, other than H's, can be a quarter or more too low. The film is taken to be this form of the crystal, though it may grow in another, or be amorphous.", "method": "Plane-wave PAW DFT in our DFT code. rev-vdW-DF2 made the structures and vibrations, from starts that learned potentials proposed, and r²SCAN+rVV10, optB88-vdW and RPBE are single points on those structures. optB88-vdW is close kin to rev-vdW-DF2, so their agreement shows little, and RPBE has no dispersion, so it binds large fragments too weakly. A star marks what is adsorbed. Each fragment is alone in its cell on a clean face, where a film that grows is crowded and rough. Energies are electronic, with no zero-point energy unless they say so. The slab is Mo72N36, with its lowest 72 atoms held, in a cell of 1.08 nm² by 27.5 Å, with a dipole correction. Its k-mesh is 2×2 shifted for structures and 3×3 shifted for energies, which are extrapolated from a Gaussian smearing of 0.2 eV. Each energy had a search for lower electronic states. rev-vdW-DF2's also tested for a magnet, and the other methods have spin only where it found one. Wavenumbers are with the slab held still, so by the reduced mass the stretch of a bond to one of its atoms is too low, by up to about half where that atom is much the lighter. Reactants and products are each at their lowest found, and apart, from runs that aren't among those timed here. For a metal complex that any cycle doses, a whole silane, H2, O2, O3 and N2O, that is only among the forms in which it lands from the gas. Atoms count as bonded within 1.22 times the sum of their covalent radii plus 0.1 Å, and hollows of different stacking aren't told apart.", "search": "The learned potential PET-MAD began 18 scans and 40 guesses with the bonds half made, and refined the lowest, which it also tried at 24 other places. Another learned potential climbed from 32 copies of the lowest tops. DFT tried 2 of the lowest paths, and a lower one may exist. Moves between sites and conformers are taken to be faster than the step. One calculator jumped between all these structures, which is the likely cause of any warning on its trajectory's energy.", "known_errors": ["Against 15 barriers of small molecules on Ru, Rh, Ir and NiAl, derived from measurements (three are those of functionals that match molecular beams, one of them RPBE), the mean absolute error was 0.41 eV (46% of the mean size) in rev-vdW-DF2, 0.50 (55%) in r²SCAN+rVV10, 0.35 (39%) in optB88-vdW and 0.16 (18%) in RPBE. On average rev-vdW-DF2 put the 7 from the gas 0.56 eV (77%) too low, the 5 splittings on the surface 0.29 eV (31%) too low and the 3 recombinations 0.28 eV (22%) too high. In rev-vdW-DF2, 29 differences between them of over 0.2 eV (0.87 on average) were 58% off, and 86% had the right sign. So rev-vdW-DF2 missed our pass mark (0.2 eV and 25%, with differences under 50% off and 85% right in sign). RPBE met it. Trends between faces are barely tested. No measured case had a halogen, a precursor or a large ligand, or was on Mo or a silicide.", "In all 26 whole reactions that were checked against tabulated enthalpies (of metal halides, carbonyls and RuO₄), all four methods put the way from the gaseous precursor to the film too far uphill, by a mean 1.6 to 1.9 eV a molecule (47% to 57% of the mean size). Their spread doesn't show this error, and how it's shared among the steps is unknown.", "A random 162 steps were searched again on PET-MAD alone, about three times as hard and from another seed. In rev-vdW-DF2 its top was over 0.1 eV lower (about 14% of a typical barrier) in 24, and that much higher in 11. Only 10 of the lower ones were converged saddles that lead to the products, and those were at most 0.5 eV lower.", "As a test of the program alone, VASP made r²SCAN+rVV10 single points on the same structures for 1099 steps of smaller fragments without spin. Its barriers differed from our DFT code's by a mean 0.004 eV (0.6% of their mean size), and by at most 0.03."], "outcome": "The top is a saddle that was converged on DFT's forces, with a negative curvature along its mode. DFT relaxations from its two sides gave the structures before and after it. Those could stop at 0.05 eV/Å, so either may be a shelf and no true minimum.", "top_above_the_reactants_eV": {"rev-vdW-DF2": 0.42, "r²SCAN+rVV10": 0.59, "optB88-vdW": 0.4, "RPBE": 0.52, "range": "0.19 eV, 39% of their mean size (0.19 eV without RPBE)"}, "reaction_energy_eV": {"rev-vdW-DF2": -1.82, "r²SCAN+rVV10": -1.58, "optB88-vdW": -1.75, "RPBE": -2.26, "range": "0.68 eV, 37% of their mean size (0.24 eV without RPBE)", "signs": "agree"}, "rates": {"about": "By transition-state theory, at kT/h over the highest in free energy of the top and the two sides, with no tunnelling, diffusion or count of equivalent paths. Where two fragments meet, a constant is per site, and is to be multiplied by both coverages. The adsorbate's atoms vibrate harmonically on a rigid slab, with imaginary modes and those under 50 cm⁻¹ raised to that, which understates the entropy of what is loosely bound.", "°C": [200, 300, 400], "forward": {"rev-vdW-DF2_zero_point_change_to_the_top_eV": -0.02, "rev-vdW-DF2_prefactor_over_the_top_at_300_°C_per_s": "3.1e+12", "log10_rate_constant_per_s": {"rev-vdW-DF2": [8.2, 9.0, 9.5], "r²SCAN+rVV10": [6.4, 7.5, 8.3], "optB88-vdW": [8.5, 9.2, 9.7], "RPBE": [7.2, 8.1, 8.8], "range": [2.1, 1.7, 1.4], "range_without_RPBE": [2.1, 1.7, 1.4]}}, "backward": {"rev-vdW-DF2_zero_point_change_to_the_top_eV": -0.01, "rev-vdW-DF2_prefactor_over_the_top_at_300_°C_per_s": "2.4e+12", "log10_rate_constant_per_s": {"rev-vdW-DF2": [-11.5, -7.3, -4.4], "r²SCAN+rVV10": [-10.7, -6.7, -3.8], "optB88-vdW": [-10.4, -6.5, -3.6], "RPBE": [-17.2, -12.0, -8.4], "range": [6.8, 5.5, 4.8], "range_without_RPBE": [1.1, 0.8, 0.8]}}}, "in_rev-vdW-DF2": {"apart": {"MoO(NH2)Cl4*": "Mo to 3 Mo; Cl to 1 Mo (×3); N to 1 Mo; O to 4 Mo", "MoOCl4*": "Mo to 4 Mo; Cl to 1 Mo (×3); O to 1 Mo", "NH2*": "N to 2 Mo"}, "along_the_path": {"before": {"eV_against_the_top_on_the_structures_mesh": -0.34, "parting_Mo1–N6_Å": 2.09, "bonded": "Mo to 4 Mo; Cl to 1 Mo (×3); N to 1 Mo; O to 4 Mo"}, "top": {"eV_against_the_top_on_the_structures_mesh": 0.0, "parting_Mo1–N6_Å": 2.48, "bonded": "Mo to 2 Mo; Cl to 1 Mo (×3); N to 2 Mo; O to 4 Mo"}, "after": {"eV_against_the_top_on_the_structures_mesh": -0.1, "parting_Mo1–N6_Å": 3.26, "bonded": "Mo to 3 Mo; Cl to 1 Mo (×3); N to 2 Mo; O to 4 Mo"}}, "at_the_top": {"bonds_to_the_slab_Å": {"Mo1–Mo(s)": [2.5, 2.96], "Cl2–Mo(s)": [2.44], "Cl3–Mo(s)": [2.49], "Cl5–Mo(s)": [2.45], "N6–Mo(s)": [2.15, 2.42], "O9–Mo(s)": [2.06, 2.17, 2.18, 2.21]}, "own_bonds_Å": {"Mo1–Cl2": 2.46, "Mo1–Cl3": 2.5, "Mo1–Cl4": 2.35, "Mo1–Cl5": 2.56, "Mo1–N6": 2.48, "N6–H7": 1.03, "N6–H8": 1.02, "Mo1–O9": 2.18}, "bader_charge_e": -2.38, "bader_charges_e": {"Mo1": 1.34, "Cl2": -0.55, "Cl3": -0.53, "Cl4": -0.54, "Cl5": -0.54, "N6": -1.19, "H7": 0.39, "H8": 0.38, "O9": -1.14}, "work_function_eV": {"clean": 4.15, "with_it": 5.18}, "d_band_centre_of_the_bonded_atoms_when_clean_eV": -0.33, "largest_move_of_a_slab_atom_Å": 0.54, "wavenumbers_cm-1": "142i 70 79 105 116 143 154 175 180 192 225 234 246 256 266 281 351 370 446 459 557 607 702 805 1489 3322 3436", "structure_Å": "Mo1 0.00 0.00 1.87; Cl2 -1.54 1.90 2.11; Cl3 1.87 1.61 2.25; Cl4 -0.47 -0.39 4.14; Cl5 1.93 -1.65 2.27; N6 -2.11 -1.28 1.57; H7 -2.53 -0.47 2.05; H8 -2.09 -2.06 2.23; O9 1.03 -0.10 -0.04; Mo(s) -0.85 -1.17 -0.17; Mo(s) -0.83 1.91 -0.23; Mo(s) 2.10 1.83 -0.23; Mo(s) 2.56 -1.49 -0.09; Mo(s) -3.71 -1.26 -0.23; Mo(s) 0.67 0.43 -2.12"}}, "doubts": ["Some of these results are doubtful; see the notes after them."], "notes_on_the_results": {"doubts": ["MoO(NH2)Cl4* has a moment in r²SCAN+rVV10 that differs from rev-vdW-DF2's by over 2 μB, so that energy may include the slab's own magnetism."]}, "run_times": ["a search for a fragment's poses with the learned potential PET-MAD (117 atoms): 1,511 s on 16 vCPUs (AMD EPYC).", "a search for a step's saddles with the learned potential PET-MAD (117 atoms): 1,065 s on 16 vCPUs (Intel Xeon).", "rev-vdW-DF2 search for a saddle and its ends in our DFT code, with the learned potential PET-MAD choosing the steps (117 atoms): 1,068 s on 16 vCPUs (AMD EPYC).", "rev-vdW-DF2 relaxation of a slab in our DFT code (108 atoms): 56 s on 16 vCPUs (AMD EPYC).", "rev-vdW-DF2 single point on a slab in our DFT code, with a search for lower electronic states, 3 runs (108 to 117 atoms): 31 to 1,487 s each on 16 vCPUs (AMD EPYC, Intel Xeon).", "r²SCAN+rVV10 single point on a slab in our DFT code, with a search for lower electronic states, 2 runs (108 to 117 atoms): 227 to 236 s each on 16 vCPUs (AMD EPYC).", "optB88-vdW single point on a slab in our DFT code, with a search for lower electronic states, 2 runs (108 to 117 atoms): 85 to 95 s each on 16 vCPUs (AMD EPYC, Intel Xeon).", "RPBE single point on a slab in our DFT code, with a search for lower electronic states, 2 runs (108 to 117 atoms): 122 to 213 s each on 16 vCPUs (Intel Xeon).", "searches for saddles and their ends with a learned potential, and not DFT (117 atoms): 38 s on one shared H100.", "rev-vdW-DF2 force constants of an adsorbate by finite differences in our DFT code, 2 runs (117 atoms): 662 to 1,972 s each on 16 vCPUs (AMD EPYC, Intel Xeon)."]}